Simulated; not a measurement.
{"formula": "Mg2Ru5P3", "space_group": "Cmc2_1", "property": "electric field gradients and quadrupole couplings", "method": {"name": "r²SCAN", "program": "dft", "known_error": "In our tests on 74 crystals, 83 quadrupole couplings of various elements lay typically 10% from the measured ones, and within 25% four times in five, though small ones can be far off."}, "notes": ["The gradients are for atoms at rest. Vzz is the tensor's principal value of largest size. A coupling is the size of eQVzz/h, for the isotope's tabulated quadrupole moment Q (Stone, IAEA, INDC(NDS)-0833, 2021). A site's number counts its element's sites in the structure's order."], "caution": "Some of these results are doubtful; see the notes after them.", "structure": {"cell": {"a": 3.888, "b": 23.279, "c": 6.085}, "sites": [["Mg", "4a", 0, 0.0215, 0], ["Mg", "4a", 0, 0.3273, 0.0187], ["Ru", "4a", 0, 0.0941, 0.3649], ["Ru", "4a", 0, 0.2046, 0.8092], ["Ru", "4a", 0, 0.2073, 0.2469], ["Ru", "4a", 0, 0.3714, 0.5305], ["Ru", "4a", 0, 0.446, 0.1636], ["P", "4a", 0, 0.1078, 0.7522], ["P", "4a", 0, 0.273, 0.53], ["P", "4a", 0, 0.456, 0.7841]], "relaxed_in": "r²SCAN", "starting_structure": "a calculated one from the Alexandria database"}, "values": {"sites": {"Mg1": {"Vzz_1e21_V_per_m2": -0.85, "asymmetry": 0.03, "Vzz_axis": "at 21° to its shortest bond (to P)", "isotope": "25Mg", "quadrupole_coupling_size_MHz": 4.07, "highest_NQR_line_MHz": 1.22}, "Mg2": {"Vzz_1e21_V_per_m2": -1.37, "asymmetry": 0.72, "Vzz_axis": "along a", "isotope": "25Mg", "quadrupole_coupling_size_MHz": 6.6, "highest_NQR_line_MHz": 1.83}, "Ru1": {"Vzz_1e21_V_per_m2": 1.72, "asymmetry": 0.96, "isotope": "101Ru", "quadrupole_coupling_size_MHz": 19.2, "highest_NQR_line_MHz": 5.1}, "Ru2": {"Vzz_1e21_V_per_m2": 5.6, "asymmetry": 0.27, "isotope": "101Ru", "quadrupole_coupling_size_MHz": 62.3, "highest_NQR_line_MHz": 18.4}, "Ru3": {"Vzz_1e21_V_per_m2": 4.54, "asymmetry": 0.13, "isotope": "101Ru", "quadrupole_coupling_size_MHz": 50.5, "highest_NQR_line_MHz": 15.1}, "Ru4": {"Vzz_1e21_V_per_m2": 1.89, "asymmetry": 0.54, "isotope": "101Ru", "quadrupole_coupling_size_MHz": 21.0, "highest_NQR_line_MHz": 5.99}, "Ru5": {"Vzz_1e21_V_per_m2": -5.18, "asymmetry": 0.11, "isotope": "101Ru", "quadrupole_coupling_size_MHz": 57.6, "highest_NQR_line_MHz": 17.3}, "P1": {"Vzz_1e21_V_per_m2": -2.39, "asymmetry": 0.67}, "P2": {"Vzz_1e21_V_per_m2": -2.25, "asymmetry": 0.84}, "P3": {"Vzz_1e21_V_per_m2": -1.83, "asymmetry": 0.28}}}, "ground_state": {"method": "r²SCAN", "program": "dft", "energy_above_hull_meV_per_atom": 41, "magnetic_order": "none"}, "notes_on_the_results": {"notes": ["At Ru1, Ru2, Ru3, Ru4, Ru5, P1, P2 and P3, a coarser mesh of k-points may change the gradient by up to a quarter, or by 0.04 × 10²¹ V/m² where it is small.", "Where the asymmetry is near 1, Vzz's sign and axis say little."]}, "run_times": {"this_property": ["r²SCAN single point with electric field gradients, 2 runs (20 atoms): 40 s (360 k-points) and 75 s (972 k-points) on 16 vCPUs (Intel Xeon)."]}}